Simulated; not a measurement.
{"formula": "WOCl4", "space_group": "I4", "property": "relaxed structure and ground state", "method": {"name": "PBE", "program": "dft", "in_general": "The crystal is relaxed with density functional theory in a plane-wave PAW code, using PBE, a GGA functional, with spin. DFT starts from a learned potential's guess (PET-MAD or PET-OMat) where that lies near the starting structure, and from the starting structure too where the guess goes far. A few collinear magnetic orders are tried wherever a moment survives, and the relaxation keeps the starting symmetry unless such an order lowers it. All this is at 0 K, for perfectly ordered crystals, without zero-point energy, spin–orbit coupling, a Hubbard U or long-range dispersion forces."}, "caution": "Some of these results are doubtful; see the notes after them.", "values": {"volume_Å3_per_atom": 30.96, "density_g_per_cm3": 3.05, "formation_energy_eV_per_atom": -1.253, "band_gap_eV": 1.91, "least_direct_gap_eV": 2.0, "magnetic_order": "none"}, "structure": {"cell": {"a": 9.645, "c": 3.994}, "sites": [["W", "2a", 0, 0, 0], ["O", "2a", 0, 0, 0.435], ["Cl", "8c", 0.0524, 0.7691, 0.9212]], "relaxed_in": "PBE", "starting_structure": "a measured one from the Crystallography Open Database", "before_relaxation": {"space_group": "I4", "cell": {"a": 8.48, "c": 3.995}, "sites": [["W", "2a", 0, 0, 0], ["O", "2a", 0, 0, 0.455], ["Cl", "8c", 0.0669, 0.7416, 0.9211]]}}, "measured": ["Measured at an unlisted temperature: a = 8.480 Å and c = 3.995 Å (Hess and Hartung, Zeitschrift für anorganische und allgemeine Chemie 344, 157, 1966; COD 1537407). The relaxed volume is 29.3% larger. In the measured cell, the relaxed fractional coordinates put every atom within 0.27 Å of its measured place."], "notes_on_the_results": {"notes": ["Relaxed WOCl₄: space group I4, 6 atoms in the primitive cell, 30.96 Å³ per atom, 3.05 g/cm³", "Neighbours: W has 2 O at 1.74 and 2.26 Å and 4 Cl at 2.30 Å [WO₂Cl₄ octahedron, uneven bonds, angles 82 to 98°]. O has 2 W at 1.74 and 2.26 Å (180° apart). Cl has 1 W at 2.30 Å. The shortest W–W distance is 3.99 Å.", "The strongest bonds, judged by their lengths, form chains, and the shortest contact between those is Cl–Cl at 4.24 Å.", "Formation energy: −1.253 eV per atom, from bcc W (space group Im-3m), O₂ molecules and Cl₂ molecules.", "Magnetism: no moments survive from a start with parallel spins.", "Band gap (PBE): 1.91 eV, indirect, from the zone-boundary point k = (0.5, 0.5, 0.5) to Γ. The least direct gap is 2.00 eV, at Γ. Here k is in the reciprocal axes of the conventional cell."], "on_the_method": {"caveats": ["Its layers, chains or molecules are all but unbound in this functional, so its volume probably depends on where the relaxation stopped."]}}, "run_times": {"this_calculation": ["PBE single point (6 atoms, 81 k-points, spin-polarised): 4 s on 4 vCPUs (AMD EPYC).", "PBE relaxation, 3 runs (6 atoms): from 5 s (48 k-points, 2 steps) to 26 s (81 k-points, 22 steps) on 4 vCPUs (AMD EPYC), summing to 37 s.", "PBE single point with band energies, 2 runs (6 atoms, 48 k-points): 2 s (bands at 7 k-points) and 5 s (bands at 67 k-points) on 4 vCPUs (AMD EPYC).", "Together these used 3.2 vCPU-minutes."]}}